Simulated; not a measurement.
{"step": "Ir(hfac)(CO)2* → Ir(hfac)(CO)* + CO*", "covered_by": "hfac*, 2 in the cell, or 1.1 a nm²", "abbreviations": {"hfac": "hexafluoroacetylacetonate, C5HO2F6"}, "face": "Ir(211)", "about": "Part of a network of reactions for the thermal atomic layer deposition of Ir on itself. The slab was cut from the crystal at rev-vdW-DF2's lattice (a = 3.859 Å), and is 8.5 Å thick, with its lowest 50% of atoms held. It has (111) terraces three atoms wide, between (100) steps. In rev-vdW-DF2's tests of this slab with Cl, CO and an adatom, a finer k-mesh than the energies' moved an energy of adsorption by up to 0.008 eV (0.4%), a wider cell (where the site was the same) by 0.009 eV (0.5%), and more held layers by 0.02 eV (1.2%), where the percentages are of those energies' mean size.", "method": "Plane-wave PAW DFT in our DFT code. rev-vdW-DF2 made the structures and vibrations, from starts that learned potentials proposed, and r²SCAN+rVV10, optB88-vdW and RPBE are single points on those structures. optB88-vdW is close kin to rev-vdW-DF2, so their agreement shows little. RPBE has no dispersion, so it binds large fragments too weakly, to the slab and to each other. A star marks what is adsorbed. Energies are electronic, with no zero-point energy unless they say so. PET-MAD ran with D3 dispersion. The slab is Ir120, with its lowest 60 atoms held, in a cell of 1.82 nm² by 27.5 Å, with a dipole correction. Its k-mesh is 2×2 shifted for structures and 2×2 shifted for energies, which are extrapolated from a Gaussian smearing of 0.2 eV. Each energy had a search for lower electronic states. rev-vdW-DF2's also tested for a magnet, and the other methods have spin only where it found one. In a bond or a structure the slab's atoms are marked (s) and the layer's (l), and z is from the slab's highest atom under the layer alone. Atoms count as bonded within 1.22 times the sum of their covalent radii plus 0.1 Å, and hollows of different stacking aren't told apart. Wavenumbers are with the slab held still, so by the reduced mass the stretch of a bond to one of its atoms is too low, by up to about half where that atom is much the lighter. The layer is held still too, so the stretch of a heavy atom's bond to one of its light atoms can be several times too low. The layer's copies are spectators, and whatever the equation names is added to them. Every structure has that same count, which stay whole on the slab but are arranged anew, and its energy is taken against the layer alone, as its own search arranged it, which needn't be the lowest way. What is added can squeeze the spectators into the rest of a small cell, which can cost more than on a wide face at this coverage. Only a metal atom that is added, bare or in a complex, may bond to spectators, and not if one of its ligands is their like. Any other bond to one counts as another species, and so as another step. Whether such a layer would form, or last at a process's temperature, isn't tested here. Each reactant and product is at its lowest found, in a cell of its own with the whole layer. But Ir(hfac)(CO)2* was sought by landing the free molecule, so a lower form may lie behind a barrier. A path may pass through such a form, and the values still count from the given one.", "the_layer_alone_in_rev-vdW-DF2": {"copies_by_their_bonds": {"C to 1 Ir (×2); O to 1 Ir (×2)": 2}}, "search": "The learned potential PET-MAD began 18 scans and 40 guesses with the bonds half made, tried tops in 64 further arrangements of the spectators, and refined the lowest. DFT tried 2 of its lowest paths, and a lower one may exist. Moves between sites, of the spectators too, are taken to be faster than the step.", "known_errors": ["Against 15 barriers of small molecules on Ru, Rh, Ir and NiAl, derived from measurements (three are those of functionals that match molecular beams, one of them RPBE), the mean absolute error was 0.41 eV (46% of the mean size) in rev-vdW-DF2, 0.50 (55%) in r²SCAN+rVV10, 0.35 (39%) in optB88-vdW and 0.16 (18%) in RPBE. On average rev-vdW-DF2 put the 7 from the gas 0.56 eV (77%) too low, the 5 splittings on the surface 0.29 eV (31%) too low and the 3 recombinations 0.28 eV (22%) too high. In rev-vdW-DF2, 29 differences between them of over 0.2 eV (0.87 on average) were 58% off, and 86% had the right sign. So rev-vdW-DF2 missed our pass mark (0.2 eV and 25%, with differences under 50% off and 85% right in sign). RPBE met it. Trends between faces are barely tested. No measured case had a halogen, a precursor or a large ligand, or was on Mo or a silicide.", "In all 26 whole reactions that were checked against tabulated enthalpies (of metal halides, carbonyls and RuO₄), all four methods put the way from the gaseous precursor to the film too far uphill, by a mean 1.6 to 1.9 eV a molecule (47% to 57% of the mean size). Their spread doesn't show this error, and how it's shared among the steps is unknown.", "That check is of clean faces. Among spectators only two values were checked, water's binding among O on Ru and CO's barrier to burning among O on Rh (with 0.44 of a layer, against the measured 0.5), and the mean absolute error was 0.18 eV (20% of the mean size) in rev-vdW-DF2, 0.33 (37%) in r²SCAN+rVV10, 0.18 (21%) in optB88-vdW and 0.27 (30%) in RPBE. These are too few for a pass.", "A lower arrangement may exist. A fragment that is no step's reactant has seldom had such a start.", "Of 161 random states and tops on covered faces, a search twice as long from another seed found one lower by over 0.1 eV for 29 (18%), by 1.12 eV at most, and only a higher one for 25. It found one for 1 of the 2 that had none.", "In 14 random cases with no spin in the narrower cells, VASP's r²SCAN+rVV10 gave the saddles' heights over their two ends within 0.008 eV of this program's on average (1.0% of their mean size), and 0.04 eV at worst."], "outcome": "The top is a saddle that was converged on DFT's forces, with a negative curvature along its mode. DFT relaxations from its two sides gave the structures before and after it. Those could stop at 0.05 eV/Å, so either may be a shelf and no true minimum.", "top_above_the_reactants_eV": {"covered": {"rev-vdW-DF2": 0.01, "r²SCAN+rVV10": 0.01, "optB88-vdW": 0.01, "RPBE": 0.01, "range": "0.00 eV, of values near zero (0.00 eV without RPBE)"}, "clean": {"rev-vdW-DF2": 0.02, "r²SCAN+rVV10": 0.01, "optB88-vdW": 0.01, "RPBE": 0.0}}, "top_above_the_free_molecule_eV": {"covered": {"rev-vdW-DF2": -3.92, "r²SCAN+rVV10": -4.72, "optB88-vdW": -3.98, "RPBE": -0.9, "range": "3.82 eV, 113% of their mean size (0.80 eV without RPBE)", "signs": "agree"}, "clean": {"rev-vdW-DF2": -4.18, "r²SCAN+rVV10": -5.0, "optB88-vdW": -4.11, "RPBE": -1.64}}, "rise_of_the_top_from_the_clean_face_eV": {"rev-vdW-DF2": 0.26, "r²SCAN+rVV10": 0.27, "optB88-vdW": 0.12, "RPBE": 0.74, "range": "0.62 eV, 178% of their mean size (0.15 eV without RPBE)", "signs": "agree"}, "entrance": "PET-MAD pressed the molecule through the layer onto the slab and lifted it off in several ways, and DFT relaxed only the highest point of the lowest one or two, with the height of its centre held and springs that keep its bonds from stretching far, which can raise it. A point whose layer then moved by over 0.8 Å is passed over, so the easiest way in may be lower. It lay 4.8 Å from the slab, and at -0.27 eV against the free molecule in rev-vdW-DF2. So no clear barrier over the gas was seen, but the potential may hide one further in. The layer moved by up to 0.5 Å in that relaxation, so a point further in may lie higher.", "rates": {"about": "By transition-state theory, at kT/h over the highest in free energy of the top and the two sides, with no tunnelling, diffusion or count of equivalent paths. Where two fragments meet, a constant is per site, and is to be multiplied by both coverages. The adsorbate's atoms vibrate harmonically on a rigid slab, with imaginary modes and those under 50 cm⁻¹ raised to that, which understates the entropy of what is loosely bound. They leave out the layer's own vibrations and the entropy of its arrangements. The products apart have no energy here, so no rise to them is counted.", "°C": [200, 300, 400], "forward": {"rev-vdW-DF2_zero_point_change_to_the_top_eV": -0.01, "rev-vdW-DF2_prefactor_over_the_top_at_300_°C_per_s": "3.8e+12", "log10_rate_constant_per_s": {"rev-vdW-DF2": [12.6, 12.6, 12.6], "r²SCAN+rVV10": [12.6, 12.6, 12.6], "optB88-vdW": [12.6, 12.7, 12.7], "RPBE": [12.6, 12.6, 12.7], "range": [0.0, 0.1, 0.1], "range_without_RPBE": [0.0, 0.1, 0.1]}}, "from_the_gas": {"about": "Of an ideal gas that is trapped at every collision, and then either leaves or takes this step, on 15 sites a nm². It assumes a free way to where the path begins, which may be a ready hole in the layer, so the real chance may be orders of magnitude lower.", "collisions_per_site_and_s_at_10_Pa": [3800.0, 3400.0, 3200.0], "log10_chance_per_collision_if_the_way_in_is_free": {"rev-vdW-DF2": [0.0, 0.0, 0.0], "r²SCAN+rVV10": [0.0, 0.0, 0.0], "optB88-vdW": [0.0, 0.0, 0.0], "RPBE": [0.0, 0.0, 0.0], "range": [0.0, 0.0, 0.0], "range_without_RPBE": [0.0, 0.0, 0.0]}}}, "in_rev-vdW-DF2": {"apart": {"Ir(hfac)(CO)2*": "Ir to 4 Ir; C to 1 Ir (×4); O to 1 Ir"}, "along_the_path": {"before": {"eV_against_the_top_on_the_structures_mesh": 0.0, "parting_Ir1–C2_Å": 2.15, "bonded": "Ir to 4 Ir; C to 1 Ir (×4); O to 1 Ir"}, "top": {"eV_against_the_top_on_the_structures_mesh": 0.0, "parting_Ir1–C2_Å": 2.28, "bonded": "Ir to 5 Ir; C to 1 Ir (×4); O to 1 Ir"}, "after": {"eV_against_the_top_on_the_structures_mesh": -0.59, "parting_Ir1–C2_Å": 3.3, "bonded": "Ir to 5 Ir; C to 1 Ir (×4); O to 1 Ir"}}, "at_the_top": {"bonds_to_the_slab_Å": {"Ir1–Ir(s)": [2.54, 2.69, 2.71, 2.81, 3.04], "C2–Ir(s)": [2.02], "C4–Ir(s)": [2.12], "O6–Ir(s)": [2.0], "C7–Ir(s)": [2.2], "C8–Ir(s)": [2.21]}, "own_bonds_Å": {"Ir1–C2": 2.28, "C2–O3": 1.17, "Ir1–C4": 1.99, "C4–O5": 1.17, "O6–C7": 1.35, "C7–C8": 1.46, "C8–C10": 1.45, "Ir1–O11": 2.22, "C10–O11": 1.25, "C10–C12": 1.55, "C12–F13": 1.35, "C12–F14": 1.35, "C12–F15": 1.35, "C7–C16": 1.54, "C16–F17": 1.35, "C16–F18": 1.35, "C16–F19": 1.36}, "bader_charge_e": -0.8, "bader_charges_e": {"Ir1": 0.37, "C2": 0.87, "O3": -1.04, "C4": 0.82, "O5": -1.04, "O6": -0.94, "C7": 0.56, "C8": -0.11, "C10": 0.91, "O11": -1.08, "C12": 1.76, "F13": -0.63, "F14": -0.61, "F15": -0.64, "C16": 1.77, "F17": -0.64, "F18": -0.61, "F19": -0.63}, "work_function_eV": {"the_layer_alone": 5.82, "with_it": 6.03}, "wavenumbers_cm-1": "125i 29 40 44 52 55 57 60 87 90 91 113 135 137 158 181 205 217 229 234 238 292 308 318 350 378 402 405 411 421 441 457 488 516 542 562 619 667 687 715 771 832 906 989 1057 1074 1082 1115 1122 1172 1213 1234 1399 1521 1813 1844 3056", "to_the_nearest_spectators_Å": ["H9–O(l) 2.52", "O3–F(l) 3.11"], "structure_Å": "Ir1 0.00 0.00 0.78; C2 1.56 -1.62 1.12; O3 1.63 -2.05 2.21; C4 -1.28 -1.02 1.91; O5 -1.60 -1.36 2.98; O6 4.34 0.35 1.94; C7 4.40 1.70 1.97; C8 3.25 2.56 2.17; H9 3.48 3.55 2.59; C10 1.87 2.15 2.37; O11 1.41 1.01 2.18; C12 0.89 3.20 2.96; F13 -0.34 3.07 2.43; F14 0.80 3.00 4.29; F15 1.30 4.48 2.76; C16 5.73 2.19 2.58; F17 6.79 1.55 2.06; F18 5.71 1.96 3.92; F19 5.91 3.52 2.41; Ir(s) 0.12 -0.97 -1.56; Ir(s) -0.40 1.74 -1.39; Ir(s) 2.01 0.83 -0.82; Ir(s) -2.65 1.24 -0.05; Ir(s) -2.16 -1.42 0.02; Ir(s) 2.51 -1.85 -0.65; Ir(s) 4.44 -0.05 -0.02; Ir(s) 3.85 2.60 0.04; O(l) 3.73 5.94 1.83; F(l) 1.74 -5.16 1.99"}}, "doubts": ["Some of these results are doubtful; see the notes after them."], "notes_on_the_results": {"doubts": ["In rev-vdW-DF2 1 of 4 starts of Ir(hfac)(CO)2* on the clean face didn't stay as they were. The lowest of those became Ir(hfac)(CO)* + CO*, 0.40 eV below the given state, which may be short-lived."]}, "run_times": ["a search for a fragment's layers with the learned potential PET-MAD (218 atoms): 7,757 s on 16 vCPUs (AMD EPYC).", "anneals by molecular dynamics, and relaxations with a learned potential, and not DFT (148 atoms): 127 s on one shared H100.", "relaxations with a learned potential, and not DFT (148 atoms): 1 s on one shared H100.", "rev-vdW-DF2 relaxation of a slab in our DFT code, 4 runs (148 atoms): 643 to 983 s each on 16 vCPUs (AMD EPYC).", "rev-vdW-DF2 single point on a slab in our DFT code, with a search for lower electronic states, 4 runs (148 to 167 atoms): 101 to 830 s each on 16 vCPUs (AMD EPYC, Intel Xeon).", "a search for a fragment's poses with the learned potential PET-MAD (139 atoms): 3,022 s on 16 vCPUs (AMD EPYC).", "a search for a step's saddles with the learned potential PET-MAD, 2 runs (139 to 167 atoms): 1,500 to 3,272 s each on 16 vCPUs (AMD EPYC).", "a search for a fragment's poses among spectators with the learned potential PET-MAD (167 atoms): 2,892 s on 16 vCPUs (AMD EPYC).", "rev-vdW-DF2 search for a saddle and its ends in our DFT code, with the learned potential PET-MAD choosing the steps (167 atoms): 4,889 s on 16 vCPUs (Intel Xeon).", "r²SCAN+rVV10 single point on a slab in our DFT code, with a search for lower electronic states, 2 runs (148 to 167 atoms): 377 to 382 s each on 16 vCPUs (AMD EPYC).", "optB88-vdW single point on a slab in our DFT code, with a search for lower electronic states, 2 runs (148 to 167 atoms): 160 to 223 s each on 16 vCPUs (AMD EPYC, Intel Xeon).", "RPBE single point on a slab in our DFT code, with a search for lower electronic states, 2 runs (148 to 167 atoms): 68 to 133 s each on 16 vCPUs (AMD EPYC, Intel Xeon).", "rev-vdW-DF2 force constants of an adsorbate by finite differences in our DFT code, 4 runs (167 atoms): 1,433 to 2,331 s each on 16 vCPUs (AMD EPYC, Intel Xeon)."]}